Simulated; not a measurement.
{"formula": "Pd8Cu2Ga", "space_group": "C2/m", "property": "relaxed structure and formation energy", "method": {"name": "r²SCAN", "program": "dft", "known_error": "On alloys and other crystals with few anions or none in our tests, it missed measured formation enthalpies by 0.05 eV per atom and volumes by 1.5% on average. Its competing phases and elements may have used any of our builds. Put on one zero, their energies agreed within 0.13 meV per atom in nine of ten, but about one magnetic run in fifty ended in another state."}, "notes": ["A learned potential took the relaxation's first steps, and DFT finished it. No distortion of lower symmetry was looked for, except any that an order of spins or orbitals brings, so the crystal may be unstable against one.", "The hull is built from a list of measured and predicted phases of these elements, in the same method. Most of those were relaxed by a learned potential and then loosely by DFT, which in a few left the potential's cell as it was.", "In our tests the cohesive energies of 22 transition metals missed by 0.4 eV per atom on average, and a compound carries its elements' errors in proportion.", "The states at the Fermi level are averaged over about 0.1 eV.", "A label such as Pd1 counts that element's sites, in the structure's order.", "The formation energy is relative to fcc Pd (ferromagnetic in r²SCAN, unlike the real metal; the moments lower that metal by about 10 meV per Pd atom), fcc Cu and α-Ga.", "Our list of phases has no other structure of this formula, so none was compared."], "values": {"formation_energy_eV_per_atom": -0.218, "energy_above_hull_meV_per_atom": 25, "cohesive_energy_eV_per_atom": 4.17, "band_gap_eV": 0.0, "states_at_fermi_level_per_eV_per_atom": 0.85, "unenhanced_sommerfeld_coefficient_mJ_per_K2_per_mol_of_atoms": 2.0, "density_g_per_cm3": 11.11, "volume_Å3_per_atom": 14.24, "magnetic_order": "none", "dimensions_of_bonding": 3, "is_polar": false, "nearest_neighbours_Å": {"Pd–Cu": 2.62, "Pd–Ga": 2.65}, "neighbours": {"Pd1": "3 Cu (1 at 2.65 and 2 at 2.67 Å), 8 Pd at 2.71 to 2.83 Å and 1 Ga at 2.71 Å [cuboctahedron]", "Pd2": "1 Ga at 2.65 Å, 3 Cu (1 at 2.67 and 2 at 2.78 Å) and 8 Pd at 2.70 to 2.74 Å [cuboctahedron]", "Pd3": "3 Cu (1 at 2.62 and 2 at 2.67 Å), 7 Pd at 2.71 to 2.75 Å and 2 Ga at 2.77 Å [cuboctahedron]", "Pd4": "1 Cu at 2.69 Å, 9 Pd at 2.70 to 2.80 Å and 2 Ga at 2.73 Å [cuboctahedron]", "Cu": "10 Pd at 2.62 to 2.78 Å and 2 Cu at 2.77 Å [cuboctahedron]", "Ga": "12 Pd at 2.65 to 2.77 Å [cuboctahedron]"}, "shortest_distances_of_other_pairs_Å": {"Cu–Ga": 3.77, "Ga–Ga": 3.92}, "lowest_mixture_of_other_formulas": [{"formula": "Pd6Cu2Ga", "space_group": "Fmmm", "share_of_atoms": 0.818, "formation_energy_eV_per_atom": -0.297, "structure_is_from": "Alexandria"}, {"formula": "Pd", "share_of_atoms": 0.182}], "energy_above_that_mixture_meV_per_atom": 25}, "structure": {"cell": {"a": 13.682, "b": 3.916, "c": 6.098, "beta": 106.48}, "sites": [["Pd", "4i", 0.0956, 0, 0.4543], ["Pd", "4i", 0.18, 0, 0.9155], ["Pd", "4i", 0.3586, 0, 0.8066], ["Pd", "4i", 0.4543, 0, 0.2679], ["Cu", "4i", 0.274, 0, 0.363], ["Ga", "2a", 0, 0, 0]], "relaxed_in": "r²SCAN", "before_relaxation": {"source": "a calculated one from the Alexandria database", "space_group": "C2/m", "cell": {"a": 13.872, "b": 3.965, "c": 6.15, "beta": 106.12}, "sites": [["Pd", "4i", 0.0954, 0, 0.4544], ["Pd", "4i", 0.1799, 0, 0.915], ["Pd", "4i", 0.3586, 0, 0.807], ["Pd", "4i", 0.4547, 0, 0.2676], ["Cu", "4i", 0.2741, 0, 0.3626], ["Ga", "2a", 0, 0, 0]]}}, "notes_on_the_results": {"notes": ["The relaxed crystal is itself among the listed phases, one from Alexandria.", "No lower state came from starting with parallel or opposed spins."]}, "run_times": {"relaxation_and_ground_state": ["The learned potential PET-MAD, first guess at the structure, which DFT may not use (11 atoms): 13 s on 4 vCPUs (Intel Xeon).", "r²SCAN single point, 2 runs (11 atoms): 13 s (225 k-points, light settings) and 18 s (72 k-points, spin-polarised) on 4 vCPUs (AMD EPYC).", "r²SCAN single point, 12 runs (11 atoms): from 8 s (225 k-points, spin-polarised, light settings) to 17 s (600 k-points) on 16 vCPUs (AMD EPYC), summing to 2.4 min.", "r²SCAN relaxation, 2 runs (11 atoms): 17 s (240 k-points, 7 steps) and 19 s (600 k-points, 5 steps) on 16 vCPUs (AMD EPYC).", "r²SCAN single point with band energies (11 atoms, 336 k-points, bands at 404 k-points): 12 s on 16 vCPUs (AMD EPYC).", "Together these used 54 vCPU-minutes."]}}